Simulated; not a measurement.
{"formula": "Pu7GeBr12", "space_group": "R-3", "property": "relaxed structure and formation energy", "method": {"name": "r²SCAN+U (U = 1 eV on Pu)", "program": "dft", "known_error": "On 18 oxides and halides of Np and Pu in our tests, each left out of the fit of its elements' energies, it missed measured formation enthalpies by 0.04 eV per atom on average, but, partly against estimated enthalpies, it put some halides 0.05 to 0.27 too low."}, "notes": ["A learned potential took the relaxation's first steps, and DFT finished it. No distortion of lower symmetry was looked for, except any that an order of spins or orbitals brings, so the crystal may be unstable against one.", "The values with spin–orbit coupling rest on a further run, with no atom moved and the spins started along c. All the others leave it out.", "The hull is built from a list of measured and predicted phases of these elements, in the same method. Most of those were relaxed by a learned potential and then loosely by DFT, which in a few left the potential's cell as it was.", "The energies of the metals with a U, and of O₂, F₂ and Cl₂, each have a shift that is fitted to measured formation enthalpies.", "The density takes Pu's mass number as 244.", "The states at the Fermi level are averaged over about 0.1 eV.", "A label such as Pu1 counts that element's sites, in the structure's order.", "Our list of phases has no other structure of this formula, so none was compared.", "The moments on plutonium are the spins alone, without the orbital moment, which opposes the spin and is usually as large or larger. The real moments on plutonium, and their order, may be quite different, and in many such metals they vanish. With five 5f electrons plutonium's real moment is about 1 μB at most, and with six it is zero, so a larger spin here doesn't mean a larger real moment.", "Plutonium has no stable isotope, so this crystal is radioactive.", "The formation energy isn't corrected for spin–orbit coupling.", "r²SCAN+U can choose the wrong magnetic order, or give one to a crystal that really has none."], "caution": "Some of these results are doubtful; see the notes after them.", "values": {"formation_energy_eV_per_atom": -1.76, "energy_above_hull_meV_per_atom": 0, "band_gap_eV": 0.0, "states_at_fermi_level_per_eV_per_atom": 0.68, "unenhanced_sommerfeld_coefficient_mJ_per_K2_per_mol_of_atoms": 1.6, "density_g_per_cm3": 6.21, "volume_Å3_per_atom": 36.63, "magnetic_order": "ferromagnetic", "kind_of_order_is_decided_in_this_method": true, "net_moment_μB_per_formula_unit": 40.0, "band_gap_with_spin_orbit_eV": 0.0, "states_at_fermi_level_with_spin_orbit_per_eV_per_atom": 0.83, "dimensions_of_bonding": 3, "is_polar": false, "nearest_neighbours_Å": {"Pu–Ge": 2.95, "Pu–Br": 3.01}, "neighbours": {"Pu1": "6 Br at 3.02 Å [PuBr₆ octahedron]", "Pu2": "1 Ge at 2.95 Å and 5 Br (3 at 3.01, 1 at 3.04 and 1 at 3.07 Å)", "Ge": "6 Pu at 2.95 Å [octahedron]", "Br1": "3 Pu (2 at 3.01 and 1 at 3.07 Å)", "Br2": "3 Pu (1 at 3.01, 1 at 3.02 and 1 at 3.04 Å)"}, "lowest_mixture_of_other_formulas": [{"formula": "PuBr2", "space_group": "P-3m1", "share_of_atoms": 0.9, "formation_energy_eV_per_atom": -1.874, "structure_is_from": "Alexandria"}, {"formula": "Ge", "share_of_atoms": 0.05}, {"formula": "Pu", "share_of_atoms": 0.05}], "energy_above_that_mixture_meV_per_atom": -74}, "structure": {"cell": {"a": 15.407, "c": 10.692}, "sites": [["Pu", "3a", 0, 0, 0], ["Pu", "18f", 0.042, 0.1734, 0.3415], ["Ge", "3b", 0, 0, 0.5], ["Br", "18f", 0.0243, 0.5824, 0.1603], ["Br", "18f", 0.0434, 0.1732, 0.8298]], "relaxed_in": "r²SCAN+U (U = 1 eV on Pu)", "before_relaxation": {"source": "a calculated one from the Alexandria database", "left_out_as_compressed": true, "compared_with": "the relaxed cell, which is over 3% larger"}}, "notes_on_the_results": {"notes": ["Through its 6 Br, Pu1 shares edges with 6 Pu. Through its 5 Br, Pu2 shares edges with 2 Pu, and corners with 6 Pu (Pu–Br–Pu 87 to 176°). That count leaves out Ge.", "The formation energy is relative to Pu's fitted energy, diamond Ge and solid Br₂.", "The lowest calculated mixture of competing phases rests on the fitted energy of Pu, with which that metal's compounds can be off by 1 eV for each of its atoms. Alloys and other metal-rich compounds of Pu are left out in r²SCAN+U, and one of them might lower the mixture.", "Occupations of the f shells' natural orbitals, out of 1 for each spin, with U = 1 eV on Pu: Pu1, majority 1.00, 0.99 × 2, 0.97, 0.94 × 2, 0.03 and minority 0.02 × 3, 0.01 × 2, 0.00 × 2; Pu2, majority 0.99 × 5, 0.61, 0.04 and minority 0.02 × 2, 0.01 × 4, 0.00. These 5f orbitals are found without spin–orbit coupling, which would mix them, so the real states are combinations of them.", "The electrons with a U may settle in several states, and this is the lowest that a search found in this cell.", "The crystal comes out as a metal with its U, which suits insulators: a U favours moments, and an order of charges or orbitals that would open a gap can be missed."]}, "run_times": {"relaxation_and_ground_state": ["The learned potential PET-OMat, first guess at the structure, which DFT may not use (20 atoms): 8 s on 4 vCPUs (AMD EPYC).", "r²SCAN+U single point, 13 runs (spin-polarised): from 46 s (20 atoms, 3×3×3 k-mesh, light settings) to 10 min (20 atoms, 3×3×3 k-mesh) on 16 vCPUs, summing to 57 min.", "r²SCAN+U single point (80 atoms, 16 k-points, spin-polarised, light settings): 4.4 h on 32 vCPUs (Intel Xeon).", "r²SCAN+U single point, 2 runs (20 atoms, 2×2×2 k-mesh, spin-polarised, light settings): 2.0 to 2.6 min each on 4 vCPUs (Intel Xeon).", "r²SCAN+U search for the lowest filling of the orbitals, 2 runs (20 atoms, 4 k-points, spin-polarised, light settings): 2.9 to 21 min each on 4 vCPUs (Intel Xeon).", "r²SCAN+U relaxation, 4 runs (20 atoms, spin-polarised): from 6.1 min (162 k-points, 2 steps) to 13 min (160 k-points, 2 steps) on 16 vCPUs, summing to 38 min.", "r²SCAN+U single point, with its SCF unconverged (80 atoms, 16 k-points, spin-polarised, light settings): 17 min on 32 vCPUs (Intel Xeon).", "r²SCAN+U relaxation, with its SCF unconverged, 2 runs (40 atoms, 80 k-points, spin-polarised): 36 min to 2.1 h each on 32 vCPUs (Intel Xeon).", "r²SCAN+U relaxation, out of memory (40 atoms, 80 k-points, spin-polarised): 7 s on 32 vCPUs (Intel Xeon).", "r²SCAN+U single point with band energies, 3 runs (20 atoms, 160 k-points, spin-polarised): from 6.3 min (bands at 57 k-points) to 8.6 min (bands at 38 k-points) on 16 vCPUs (Intel Xeon), summing to 22 min.", "r²SCAN+U single point with density of states (20 atoms, 3×3×3 k-mesh, 6×6×6 k-mesh for the density of states, spin-polarised): 86 s on 16 vCPUs (Intel Xeon).", "r²SCAN+U+SOC single point with density of states, with its SCF unconverged (20 atoms, 3×3×3 k-mesh, 6×6×6 k-mesh for the density of states): 93 min on 16 vCPUs (Intel Xeon).", "r²SCAN+U+SOC single point with density of states (20 atoms, 3×3×3 k-mesh, 6×6×6 k-mesh for the density of states): 44 min on 32 vCPUs (Intel Xeon).", "Together these used 319 vCPU-hours."]}}